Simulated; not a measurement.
{"formula": "CdC2O2N2H6I2", "space_group": "P-1", "property": "Bader charges", "method": {"name": "r²SCAN+rVV10, with Bader's analysis of the density", "program": "our DFT code", "known_error": "In our tests on over 100 crystals, our DFT code's and VASP's mean charges of an element differed by 0.01 e in the median, and by about 0.3 e at most, in perchlorates, where our DFT code's match a calculation with all the electrons."}, "notes": ["Sites are numbered by element in the order of the structure's list, and are given only where an element's atoms differ by 0.05 e or more.", "A Bader charge is not an oxidation state: in a salt it's usually smaller, and in an alloy it also counts how the atoms share the space.", "Our own script averages the atoms' charges, and gives any maximum of the density on a bond between two like atoms of a non-metal or metalloid to those atoms.", "The values leave out spin–orbit coupling.", "The remaining notes are on the crystal's structure and ground state.", "The gap in r²SCAN+rVV10 is typically 20 to 30% too narrow, by our tests."], "structure": {"cell": {"a": 4.169, "b": 7.424, "c": 8.236, "alpha": 115.99, "beta": 95.72, "gamma": 95.55}, "sites": [["Cd", "1a", 0, 0, 0], ["C", "2i", 0.1669, 0.8, 0.2707], ["O", "2i", 0.0273, 0.9349, 0.2556], ["N", "2i", 0.2216, 0.7854, 0.4244], ["H", "2i", 0.1427, 0.8819, 0.5408], ["H", "2i", 0.2556, 0.6856, 0.1536], ["H", "2i", 0.3272, 0.6688, 0.4252], ["I", "2i", 0.4227, 0.6902, 0.816]], "relaxed_in": "r²SCAN+rVV10", "starting_structure": "a calculated one from the Materials Project"}, "values": {"mean_charges_e": {"Cd": 1.08, "C": 1.53, "O": -1.26, "N": -1.34, "H": 0.36, "I": -0.54}, "charges_of_unlike_sites_e": {"H1": 0.51, "H2": 0.1, "H3": 0.46}, "mean_basin_volumes_Å3": {"Cd": 17.2, "C": 7.0, "O": 17.0, "N": 17.6, "H": 4.4, "I": 49.0}}, "ground_state": {"method": "r²SCAN+rVV10", "program": "our DFT code", "energy_above_hull_meV_per_atom": 87, "magnetic_order": "none"}, "run_times": {"this_property": ["Our DFT code, r²SCAN+rVV10 single point with Bader charges (15 atoms, 200 k-points): 9 s on 16 vCPUs (AMD EPYC)."]}}